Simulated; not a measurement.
{"formula": "BaAg4Br6", "space_group": "I-42m", "property": "spin–orbit splittings at the band edges", "method": {"name": "r²SCAN with spin–orbit coupling", "program": "dft", "known_error": "In our tests on 11 semiconductors with no atom heavier than tellurium, r²SCAN's split-off energies were typically 5% under the measured ones (in Carrier and Wei, arXiv:cond-mat/0403409), while its gaps are usually too narrow, and its spin splittings have had only one test against measurement (Sakano et al., arXiv:1205.3005)."}, "notes": ["The bands, and so the gap, were made self-consistent with spin–orbit coupling, with no atom moved.", "The remaining notes are on the crystal's structure and ground state.", "r²SCAN+rVV10 puts Cu's and Ag's filled d levels too high, so such a compound's gap is typically 1 to 2 eV too narrow, and can close."], "values": {"r²SCAN_gap_without_the_coupling_eV": 2.26, "r²SCAN_gap_with_the_coupling_eV": 2.21, "valence_top_at": "Γ", "conduction_bottom_at": "Γ", "valence_spin_splitting_meV": 0, "valence_spin_splitting_coefficient_α_eV_Å": 0.06, "conduction_spin_splitting_meV": 0, "conduction_spin_splitting_coefficient_α_eV_Å": "under 0.05"}, "structure": {"cell": {"a": 5.557, "c": 21.428}, "sites": [["Ag", "8i", 0.181, 0.181, 0.3304], ["Ba", "2a", 0, 0, 0], ["Br", "4e", 0, 0, 0.2271], ["Br", "8h", 0, 0.5, 0.0868]], "relaxed_in": "r²SCAN+rVV10", "starting_structure": "a calculated one from the Alexandria database"}, "ground_state": {"method": "r²SCAN+rVV10", "program": "dft", "energy_above_hull_meV_per_atom": 60, "magnetic_order": "none"}, "notes_on_the_results": {"notes": ["Without the coupling, neither edge is a threefold level that lies clear of the other bands, so no split-off energy is given.", "Spins at the valence edge: the band's two branches lie within 1 meV of each other. Near Γ they part by 2αk, with a linear coefficient α of 0.06 eV Å across [0 0 1] and next to nothing along it. The two branches carry next to no spin.", "Spins at the conduction edge: the band's two branches lie within 1 meV of each other. Near Γ they have no splitting that is linear in k, or one with a coefficient under 0.05 eV Å. The fit gives about 0.048, which is too small to be resolved here."]}, "run_times": {"this_property": ["r²SCAN single point, 2 runs (11 atoms): 8 s (32 k-points) and 22 s (147 k-points) on 4 vCPUs.", "r²SCAN single point with band energies, 2 runs (11 atoms, 32 k-points): 7 s (bands at 3 k-points) and 15 s (bands at 49 k-points) on 4 vCPUs (AMD EPYC).", "r²SCAN+SOC single point with band energies (11 atoms, 32 k-points, with a search for the band edges over many further k-points): 27 s on 16 vCPUs (AMD EPYC).", "Together these used 11 vCPU-minutes."]}}